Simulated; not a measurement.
{"formula": "InPS4", "space_group": "I-4", "property": "point defect", "of": {"defect": "F on S's site"}, "method": {"name": "DD-RSH-CAM supercell at one k-point, with the atoms held where r²SCAN left them after a search in PBEsol, and corrected for its size", "program": "VASP 6.6.1, with our DFT code for the band gap and the permittivities, and pydefect 0.10.1 for the correction", "known_error": "Seventeen donors' levels were 0.19 eV from measured ones on average, but the six deeper than 0.1 eV were 0.4 off and the worst 1.7."}, "notes": ["Charges from +1 to −1 were calculated, in a supercell of 48 atoms whose images lie 11.5 Å apart. There, at one mean-value k-point, away from Γ, VASP relaxed ten defect structures with PBEsol, and then, with r²SCAN, the best at each charge that the defect held. A relaxation stops, often at its first step in the second functional, once it is predicted to gain under 4 meV more in the first or 8 meV in the second, and that gain is counted. One that runs out of steps may have up to 50 meV left. The size correction (after Kumagai and Oba) uses a static permittivity of 7.6 to 10.1 by axis.", "Only the nearest neighbours are listed, so longer bonds may be left out.", "The remaining notes are on the crystal's structure and ground state.", "The gap in r²SCAN is typically 20 to 30% too narrow, by our tests."], "caution": "Some of these results are doubtful; see the notes after them.", "structure": {"cell": {"a": 5.757, "c": 9.043}, "sites": [["In", "2a", 0, 0, 0], ["P", "2c", 0, 0.5, 0.25], ["S", "8g", 0.1953, 0.2688, 0.3693]], "relaxed_in": "r²SCAN", "starting_structure": "a measured one from the Crystallography Open Database"}, "values": {"host_band_gap_eV": 4.17, "stable_charges": [1, -1], "transition_levels": [{"charges": "+1/-1", "above_valence_band_eV": 2.65, "below_conduction_band_eV": 1.53}]}, "ground_state": {"method": "r²SCAN", "program": "our DFT code", "energy_above_hull_meV_per_atom": 0, "magnetic_order": "none"}, "notes_on_the_results": {"notes": ["VASP then ran DD-RSH-CAM on three of the defect's structures and on the perfect cell, with the atoms held. Those are the states that were stable in r²SCAN or might become so, and the hybrid hasn't tested any other charge. The valence-band top is the perfect cell's highest level, moved by r²SCAN's step from its k-point to the true top, and the gap of 4.2 eV is DD-RSH-CAM's by our DFT code. DD-RSH-CAM's share of exact exchange falls from 100% at short range to 20% at long range, which is the inverse of the crystal's electronic permittivity, and is half way between at 0.4 Å.", "As the Fermi level rises through the gap, the defect's charge goes from +1 to −1. (+1/−1) lies 2.65 eV above the valence-band top and 1.53 eV below the conduction-band bottom. It takes more than one electron at once (negative U), and there the charge 0 lies 0.30 eV higher.", "Counting from the valence-band top, the study from r²SCAN's energies, in HSE06's gap of 3.5 eV, has (+1/−1) at 2.06 eV. That puts (+1/−1) 1.43 eV below HSE06's conduction-band bottom.", "At a charge of +1, it has 1 P at 1.60 Å, where S had 1 P at 2.05 Å and 1 In at 2.50 Å (of which 1 In is now 3.74 Å away), and lies 0.6 Å off the site, and one In atom has moved 1.2 Å away from the defect's site. At a charge of −1, it has 1 In at 1.98 Å, where S had 1 P at 2.05 Å and 1 In at 2.50 Å (of which 1 P is now 2.87 Å away), and lies 1.2 Å off the site.", "At a charge of +1, DD-RSH-CAM leaves a force of 1.6 eV/Å, net of any in the perfect cell, on an atom, so that state might gain up to some tenths of an eV by relaxing.", "The remaining notes are on the crystal's structure and ground state.", "Learned potentials relaxed some other structures of this formula and put them higher, and DFT didn't calculate them, so one may still be lower."]}, "run_times": {"this_property": ["Our DFT code, r²SCAN DFPT permittivity and Born charges with their ground state (6 atoms, 5×5×5 k-mesh, further k-points of its own for the field's response): 7 s on 16 vCPUs (Intel Xeon).", "Our DFT code, RPA@r²SCAN dielectric matrix at one q-point with its ground state (6 atoms, 4 k-points, 1,345 empty bands, 150 eV screening cutoff): 21 s on 16 vCPUs (AMD EPYC).", "Our DFT code, DD-RSH-CAM single point (6 atoms, 4×4×4 k-mesh): 11 s on 16 vCPUs (AMD EPYC).", "Our DFT code, DD-RSH-CAM's screened stand-in single point with band energies (6 atoms, 4×4×4 k-mesh, bands at 1 k-point): 23 s on 16 vCPUs (AMD EPYC).", "Our DFT code, r²SCAN single point (6 atoms, 4×4×4 k-mesh): 6 s on 4 vCPUs (AMD EPYC).", "Our DFT code, HSE06 single point with band energies (6 atoms, 4×4×4 k-mesh, bands at 1 k-point): 15 s on 16 vCPUs (AMD EPYC).", "Our DFT code, r²SCAN single point with band energies (6 atoms, 5×5×5 k-mesh, bands at 4 k-points): 7 s on 4 vCPUs (AMD EPYC).", "Our DFT code, r²SCAN DFPT Γ-point phonons, permittivity and Born charges with their ground state (6 atoms, 5×5×5 k-mesh, further k-points of its own for the field's response): 17 s on 16 vCPUs (AMD EPYC).", "pydefect, finite-size charge corrections, 11 runs: 2 s each on 4 vCPUs (AMD EPYC), summing to 22 s.", "Its runs, timed or not, include those on the perfect crystal, and the semilocal search for the defect's structures."]}}